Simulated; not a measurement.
{"material": "amorphous Si₂₇Al₂₁Te₅₂ oxide", "nominal_atomic_percent": {"Al": 7.25, "O": 65.46, "Si": 9.33, "Te": 17.96}, "how_its_cells_were_made": "The learned potential PET-MAD-S 1.6 cooled 6 melts of about 100 atoms (starting temperature 3400 to 4300 K) at 74 to 94 K/ps, with its pressure corrected to DFT's, to 45% of their starting temperature, and then to 300 K in a few ps. VASP, in r²SCAN+rVV10 without spin, then relaxed each glass's atoms and volume at 0 K. Springs kept the hot anions from pairing. So fast a quench leaves more disorder than a real glass has, and the composition may really crystallise or unmix.", "cell": "Number 3 of 6. One cell's values scatter about the glass's.", "atoms_in_the_cell": {"Al": 8, "O": 66, "Si": 9, "Te": 18}, "structure": {"method": "A learned potential's quench, last relaxed in r²SCAN+rVV10 by our DFT code.", "cubic_cell_side_angstrom": 11.609, "positions_angstrom": {"Al": [[2.0, 0.01, 2.82], [2.97, 5.93, 10.84], [5.45, 7.16, 1.26], [5.54, 8.36, 4.13], [10.19, 1.96, 2.02], [4.5, 8.76, 10.8], [0.67, 11.12, 9.51], [2.93, 2.62, 4.41]], "O": [[6.24, 3.55, 9.62], [2.19, 0.31, 9.98], [1.63, 2.24, 7.79], [6.15, 8.45, 0.06], [11.27, 9.64, 1.72], [2.59, 1.64, 3.0], [4.01, 3.58, 1.37], [3.6, 1.66, 5.72], [8.52, 10.63, 5.84], [4.04, 10.0, 0.37], [6.95, 6.49, 7.62], [2.15, 8.24, 6.64], [5.39, 9.36, 9.27], [11.12, 0.58, 8.73], [7.55, 10.72, 11.2], [1.99, 5.31, 0.61], [8.27, 8.17, 10.06], [8.77, 3.82, 10.42], [2.32, 6.26, 4.13], [0.75, 8.4, 3.7], [3.23, 10.43, 2.91], [10.63, 4.05, 5.5], [11.42, 9.77, 5.78], [4.32, 7.8, 5.18], [8.1, 10.65, 8.58], [6.44, 0.9, 7.54], [9.07, 8.32, 7.54], [5.02, 5.29, 6.08], [3.01, 8.81, 9.72], [1.42, 3.33, 4.9], [5.96, 10.01, 4.57], [4.29, 1.91, 10.27], [7.03, 7.45, 4.34], [4.15, 7.11, 11.54], [11.31, 4.49, 10.13], [11.28, 1.6, 6.02], [1.69, 6.27, 9.67], [1.44, 11.58, 1.1], [3.91, 4.64, 10.19], [9.41, 5.75, 7.0], [9.73, 7.28, 3.07], [1.17, 10.14, 8.14], [4.17, 3.13, 8.01], [7.32, 7.03, 1.57], [7.87, 1.43, 9.99], [10.78, 3.22, 0.85], [8.47, 2.02, 2.38], [10.74, 6.93, 9.25], [0.59, 11.21, 3.76], [6.99, 3.58, 6.99], [10.48, 0.47, 1.23], [1.93, 2.52, 0.0], [6.33, 3.53, 2.82], [4.27, 7.33, 7.78], [5.63, 11.17, 2.08], [8.47, 4.49, 1.48], [0.31, 5.21, 7.65], [11.47, 10.49, 10.87], [9.1, 1.99, 7.63], [3.98, 3.9, 3.92], [4.99, 8.53, 2.43], [11.45, 6.56, 5.46], [5.1, 5.8, 2.32], [7.98, 9.84, 2.51], [11.01, 2.36, 3.47], [6.85, 2.75, 0.4]], "Si": [[11.53, 2.79, 4.9], [7.41, 2.9, 10.5], [4.42, 10.04, 1.94], [7.54, 3.18, 1.8], [11.52, 10.95, 0.79], [0.27, 5.73, 9.23], [10.86, 5.36, 6.42], [4.62, 3.38, 9.59], [4.86, 4.26, 2.64]], "Te": [[8.81, 6.75, 8.73], [6.77, 11.53, 9.63], [9.99, 4.67, 0.01], [8.14, 6.38, 3.15], [7.01, 11.09, 3.42], [11.0, 9.79, 3.68], [11.16, 2.17, 7.85], [0.57, 6.53, 3.66], [0.38, 8.74, 7.17], [6.88, 5.34, 6.16], [3.83, 9.15, 8.1], [3.05, 0.94, 11.49], [7.99, 8.94, 0.18], [3.32, 1.5, 7.54], [7.66, 9.56, 7.03], [2.1, 3.68, 1.52], [3.41, 6.52, 6.16], [7.66, 1.84, 6.49]]}}, "density": {"method": "The volume that VASP's r²SCAN+rVV10 gave after the learned potential's quench.", "known_error": "It was 4% from the measured density (root mean square) in 45 oxide glasses and dense films.", "g_per_cm3": 4.06}, "thermal_conductivity": {"method": "Calculated by the harmonic theory of Allen and Feldman, in r²SCAN+rVV10 without spin, by our plane-wave PAW DFT code. That relaxed the cell's atoms again at its volume, to 0.003 eV/Å, and found its force constants by perturbation theory, at 500 eV and Γ. They were interpolated to 4×4×4 wavevectors, with the long-ranged forces of the Born charges. A mode's diffusivity sums its couplings to the others by the heat flux, and we gave that sum's delta function a Gaussian's standard deviation of 1.1 meV, which is four spacings of the lower half of the modes. The modes have Bose–Einstein statistics, and the structure is frozen at every temperature. Anharmonicity, the long free paths of sound waves, any electrons' heat and a film's interfaces are left out.", "known_error": "It usually reads low, and it failed its check on films. For about 55 bulk oxide glasses at room temperature, it gave a median 0.8 of the measured value, and 0.65 to 1.1 for eight in ten. About a quarter of those were measured as diffusivities, which we multiplied by our own heat capacities. For 19 oxide and nitride films the median was 0.8 too, but that range was 0.5 to 1.6, and it predicted the changes between one laboratory's films no better than assuming none. In–Zn and In–Ga–Zn oxides read 0.45 to 0.75, and no oxide of Hf or Zr could be checked. Other temperatures are nearly unchecked, and the cold values can be much lower still, as Si₃N₄'s was at 100 K.", "cautions": ["Some of these results are doubtful; see the notes after them."], "at_300_k_w_per_m_k": 0.553, "along_x_y_and_z_at_300_k_w_per_m_k": [0.569, 0.508, 0.581], "by_temperature_w_per_m_k": {"100 K": 0.329, "150 K": 0.419, "200 K": 0.478, "250 K": 0.521, "300 K": 0.553, "400 K": 0.595, "500 K": 0.62, "600 K": 0.636}, "notes_on_the_results": {"cautions": ["In this cell, some interpolated modes away from Γ are imaginary, and are left out."]}}, "dielectric_response": {"method": "Perturbation theory in r²SCAN+rVV10 by our DFT code, on a shifted 2×2×2 mesh, with the ions' part from the harmonic modes at Γ. One soft mode can dominate that part in a cell.", "known_error": "These weren't themselves checked against measurements. In 356 oxide cells both constants were a median 2% above those of a method in VASP, whose static constant erred by about 25% against measured oxides. That one was 1.6 to 1.8 times too high for five of nine films with much La or Zr, and only 0.4 to 0.6 of the four highest measured constants, those of Nb₂O₅, SrTa₂O₆, LaLuO₃ and a bismuth borate.", "electronic_dielectric_constant": 3.29, "static_dielectric_constant": 9.66, "mean_born_charges_e": {"Al": 2.91, "O": -1.87, "Si": 3.36, "Te": 3.88}}, "run_times": ["r²SCAN+rVV10 relaxation, perturbation theory with a field and Allen–Feldman sums in our DFT code (101 atoms): 610 s on 16 vCPUs (AMD EPYC)."]}